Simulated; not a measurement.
{"formula": "CeNiV2O8", "space_group": "P-3m1", "property": "Bader charges", "method": {"name": "r²SCAN+U (U = 1 eV on Ce, 2.4 eV on Ni and 1 eV on V), with Bader's analysis of the density", "program": "our DFT code", "known_error": "In our tests on over 100 crystals, our DFT code's and VASP's mean charges of an element differed by 0.01 e in the median, and by about 0.3 e at most, in perchlorates, where our DFT code's match a calculation with all the electrons."}, "notes": ["Sites are numbered by element in the order of the structure's list, and are given only where an element's atoms differ by 0.05 e or more.", "A Bader charge is not an oxidation state: in a salt it's usually smaller, and in an alloy it also counts how the atoms share the space.", "Our own script averages the atoms' charges, and gives any maximum of the density on a bond between two like atoms of a non-metal or metalloid to those atoms.", "The remaining notes are on the crystal's structure and ground state.", "In our tests on oxides of divalent Mn or Ni, the gap in r²SCAN with a U was mostly too narrow, by up to 1.8 eV.", "r²SCAN+U can choose the wrong magnetic order, or give one to a crystal that really has none."], "caution": "The crystal's structure or ground state is in some doubt; see the notes after the results.", "values": {"mean_charges_e": {"Ce": 2.49, "Ni": 1.37, "V": 2.27, "O": -1.05}, "charges_of_unlike_sites_e": {"O1": -0.81, "O2": -1.13}, "mean_basin_volumes_Å3": {"Ce": 16.8, "Ni": 9.0, "V": 7.8, "O": 15.7}}, "structure": {"cell": {"a": 5.734, "c": 5.851}, "sites": [["Ce", "1a", 0, 0, 0], ["Ni", "1b", 0, 0, 0.5], ["V", "2d", "1/3", "2/3", 0.3545], ["O", "2d", "1/3", "2/3", 0.6259], ["O", "6i", 0.1624, 0.8376, 0.2678]], "relaxed_in": "r²SCAN+U (U = 1 eV on Ce, 2.4 eV on Ni and 1 eV on V)", "starting_structure": "a calculated one from the Alexandria database"}, "ground_state": {"method": "r²SCAN+U", "program": "our DFT code", "energy_above_hull_meV_per_atom": 117, "magnetic_order": "ferromagnetic", "kind_of_order_is_decided_in_this_method": false}, "notes_on_the_results": {"notes": ["The remaining notes are on the crystal's structure and ground state.", "The magnetic order is undecided, since the lowest states are too close to rank with confidence.", "The gap depends on the order: in r²SCAN+U and on the same k-points, another state, with opposed spins and no net moment, has a gap that is 0.06 eV wider."]}, "run_times": {"this_property": ["Our DFT code, r²SCAN+U single point with Bader charges (12 atoms, 384 k-points, spin-polarised): 24 s on 16 vCPUs (Intel Xeon)."]}}